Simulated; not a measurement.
{"formula": "Ag2MoI4O14", "space_group": "C2/c", "property": "each d shell's own U and V, and the gap and moments with them", "method": {"name": "linear response for U and V, starting from the crystal as relaxed in r²SCAN", "program": "dft", "settings": {"element": "Mo"}, "run_in": "PBEsol+U+V", "as_run": ["The DFT code calculated U and V by linear response in PBEsol, without spin and with no atom moved, and repeated that until they were self-consistent."], "by_quantity": ["band gap: PBEsol with its own U and V"], "in_general": "U, the repulsion within a d shell, and V, that with the ligands' p shells, come from their occupations' response to shifted levels, self-consistently in PBEsol, on the ground state's structure and magnetic order. A U belongs to its functional and orbitals, here the 2+ ions'. Gaps missed measured ones by 0.7 eV on average. A 3d oxide's valence top can be falsely O p, as in LiCoO₂. The DFT code calculates the states, their responses and each U and V. Our own scripts take means, gaps and orbitals' shares from its outputs, and the middle of any V that it gives only as a range.", "caveats": ["U and V are calculated, but the orbitals on which they act were chosen here partly for giving gaps nearer to some measured ones, perhaps including this crystal's."]}, "notes": ["The DFT code calculated U and V by linear response in PBEsol, without spin and with no atom moved, and repeated that until they were self-consistent.", "The d shell is full on Ag, which gets no U, since a full shell barely responds."], "structure": {"cell": {"a": 12.571, "b": 5.702, "c": 17.516, "beta": 99.07}, "sites": [["Ag", "8f", 0.1747, -0.0014, 0.4615], ["Mo", "4e", 0, 0.9264, 0.25], ["I", "8f", 0.0435, 0.4134, 0.5886], ["I", "8f", 0.2125, 0.5048, 0.8265], ["O", "8f", 0.0128, 0.151, 0.8592], ["O", "8f", 0.0493, 0.3062, 0.9976], ["O", "8f", 0.1093, 0.1107, 0.2552], ["O", "8f", 0.1146, 0.3707, 0.7491], ["O", "8f", 0.1224, 0.3899, 0.3907], ["O", "8f", 0.1619, 0.2553, 0.5681], ["O", "8f", 0.2362, 0.2547, 0.1213]], "relaxed_in": "r²SCAN", "starting_structure": "a measured one from the Crystallography Open Database"}, "values": {"mean_U_by_linear_response_in_eV": 4.81, "mean_V_to_the_ligands_by_linear_response_in_eV": 1.25, "band_gap_by_PBEsol+U+V_in_eV": 2.15, "largest_moment_of_an_atom_by_PBEsol+U+V_in_μB": 0, "d_share_of_the_valence-band_top_by_PBEsol+U+V_in_%": 62}, "notes_on_the_results": {"notes": ["U: Mo 4.81 eV. V: Mo–O 1.44 eV at 1.72 Å and 0.96 eV at 2.23 Å, with 1.36 eV at lengths between.", "Raising the d levels of one Mo atom drives electrons out of its shell at 0.464 per eV with the potential held, and at 0.156 once the other electrons have responded. U is roughly the difference of those two rates' reciprocals.", "Occupations of the natural d orbitals, out of 1: Mo, 3.79 electrons, 0.42, 0.39, 0.36 × 3 of each spin.", "Band gap: U and V give 2.15 eV, the same U alone gives 1.96 eV, and plain PBEsol gives 1.89 eV.", "Within 0.3 eV of the k-mesh's band edges, the valence band is 62% Ag d, 31% O p and 3% I p, and the conduction band 38% I p, 26% O p and 21% Mo d. Here d is counted on the 2+ ions' orbitals."]}, "run_times": {"this_calculation": ["PBEsol+U+V self-consistent Hubbard parameters by DFPT with ground states and bands (42 atoms, 4 k-points, 5-point q-mesh): 15 min on 60 vCPUs (AMD EPYC)."]}}